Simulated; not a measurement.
{"formula": "Sr3Mg4Ge4", "space_group": "Immm", "property": "electric field gradients and quadrupole couplings", "method": {"name": "r²SCAN", "program": "dft", "known_error": "In our tests on 74 crystals, 83 quadrupole couplings of various elements lay typically 10% from the measured ones, and within 25% four times in five, though small ones can be far off."}, "notes": ["The gradients are for atoms at rest. Vzz is the tensor's principal value of largest size. A coupling is the size of eQVzz/h, for the isotope's tabulated quadrupole moment Q (Stone, IAEA, INDC(NDS)-0833, 2021). A site's number counts its element's sites in the structure's order."], "caution": "Some of these results are doubtful; see the notes after them.", "values": {"sites": {"Sr1": {"Vzz_1e21_V_per_m2": 3.47, "asymmetry": 0.83, "isotope": "87Sr", "quadrupole_coupling_size_MHz": 25.6, "highest_NQR_line_MHz": 4.02}, "Sr2": {"Vzz_1e21_V_per_m2": -3.73, "asymmetry": 0.99, "isotope": "87Sr", "quadrupole_coupling_size_MHz": 27.5, "highest_NQR_line_MHz": 4.2}, "Mg": {"Vzz_1e21_V_per_m2": -0.46, "asymmetry": 0.91, "Vzz_axis": "towards a neighbouring Ge", "isotope": "25Mg", "quadrupole_coupling_size_MHz": 2.24, "highest_NQR_line_MHz": 0.599}, "Ge1": {"Vzz_1e21_V_per_m2": 14.7, "asymmetry": 0.64, "isotope": "73Ge", "quadrupole_coupling_size_MHz": 69.6, "highest_NQR_line_MHz": 11.2}, "Ge2": {"Vzz_1e21_V_per_m2": -4.78, "asymmetry": 0.02, "isotope": "73Ge", "quadrupole_coupling_size_MHz": 22.6, "highest_NQR_line_MHz": 3.77}}}, "structure": {"cell": {"a": 4.672, "b": 7.419, "c": 15.388}, "sites": [["Sr", "2a", 0, 0, 0], ["Sr", "4j", 0.5, 0, 0.3834], ["Mg", "8l", 0, 0.299, 0.3284], ["Ge", "4h", 0, 0.1792, 0.5], ["Ge", "4i", 0, 0, 0.2174]], "relaxed_in": "r²SCAN", "starting_structure": "a calculated one from the Alexandria database"}, "ground_state": {"method": "r²SCAN", "program": "dft", "energy_above_hull_meV_per_atom": 14, "magnetic_order": "none"}, "notes_on_the_results": {"notes": ["At Sr1, Sr2, Ge1 and Ge2, a coarser mesh of k-points may change the gradient by up to a quarter, or by 0.04 × 10²¹ V/m² where it is small.", "Where the asymmetry is near 1, Vzz's sign and axis say little."]}, "run_times": {"this_property": ["r²SCAN single point with electric field gradients, 2 runs (11 atoms): 10 s (432 k-points) and 17 s (960 k-points) on 16 vCPUs (AMD EPYC)."]}}